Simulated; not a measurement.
{"formula": "Ag2CuSnS4", "space_group": "I-4", "property": "Bader charges", "method": {"name": "r²SCAN, with Bader's analysis of the density", "program": "our DFT code", "known_error": "In our tests on over 100 crystals, our DFT code's and VASP's mean charges of an element differed by 0.01 e in the median, and by about 0.3 e at most, in perchlorates, where our DFT code's match a calculation with all the electrons."}, "notes": ["A Bader charge is not an oxidation state: in a salt it's usually smaller, and in an alloy it also counts how the atoms share the space.", "Our own script averages the atoms' charges, and gives any maximum of the density on a bond between two like atoms of a non-metal or metalloid to those atoms.", "Electrons between the atoms, as in an electride, count as an atom's unless the density has a maximum there.", "The values leave out spin–orbit coupling."], "values": {"mean_charges_e": {"Ag": 0.46, "Cu": 0.63, "Sn": 1.54, "S": -0.77}, "mean_basin_volumes_Å3": {"Ag": 21.5, "Cu": 13.5, "Sn": 18.9, "S": 25.5}}, "structure": {"cell": {"a": 5.699, "c": 10.922}, "sites": [["Ag", "2a", 0, 0, 0], ["Ag", "2c", 0, 0.5, 0.25], ["Cu", "2b", 0, 0, 0.5], ["Sn", "2d", 0, 0.5, 0.75], ["S", "8g", 0.2245, 0.2385, 0.6188]], "relaxed_in": "r²SCAN", "starting_structure": "a calculated one from the Alexandria database"}, "ground_state": {"method": "r²SCAN", "program": "our DFT code", "energy_above_hull_meV_per_atom": 18, "magnetic_order": "none"}, "run_times": {"this_property": ["Our DFT code, r²SCAN single point with Bader charges (8 atoms, 576 k-points): 36 s on 4 vCPUs (AMD EPYC)."]}}